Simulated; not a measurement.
{"formula": "Ta2RhPd6", "space_group": "C2/m", "property": "Bader charges", "method": {"name": "r²SCAN, with Bader's analysis of the density", "program": "our DFT code", "known_error": "In our tests on over 100 crystals, our DFT code's and VASP's mean charges of an element differed by 0.01 e in the median, and by about 0.3 e at most, in perchlorates, where our DFT code's match a calculation with all the electrons."}, "notes": ["Sites are numbered by element in the order of the structure's list, and are given only where an element's atoms differ by 0.05 e or more.", "A Bader charge is not an oxidation state: in a salt it's usually smaller, and in an alloy it also counts how the atoms share the space.", "Our own script averages the atoms' charges, and gives any maximum of the density on a bond between two like atoms of a non-metal or metalloid to those atoms.", "Electrons between the atoms, as in an electride, count as an atom's unless the density has a maximum there.", "The values leave out spin–orbit coupling."], "values": {"mean_charges_e": {"Ta": 1.56, "Rh": -0.56, "Pd": -0.43}, "charges_of_unlike_sites_e": {"Pd1": -0.53, "Pd2": -0.42, "Pd3": -0.32}, "mean_basin_volumes_Å3": {"Ta": 12.9, "Rh": 15.5, "Pd": 15.9}}, "structure": {"cell": {"a": 11.977, "b": 3.841, "c": 6.265, "beta": 108.54}, "sites": [["Ta", "4i", 0.442, 0, 0.6871], ["Rh", "2a", 0, 0, 0], ["Pd", "4i", 0.1044, 0, 0.6624], ["Pd", "4i", 0.2193, 0, 0.3364], ["Pd", "4i", 0.3348, 0, 0.0001]], "relaxed_in": "r²SCAN", "starting_structure": "a calculated one from the Alexandria database"}, "ground_state": {"method": "r²SCAN", "program": "our DFT code", "energy_above_hull_meV_per_atom": 56, "magnetic_order": "none"}, "run_times": {"this_property": ["Our DFT code, r²SCAN single point with Bader charges (9 atoms, 800 k-points): 19 s on 16 vCPUs (AMD EPYC)."]}}